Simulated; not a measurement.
{"formula": "Ba2ZnAsP", "space_group": "Pmmn", "property": "spin–orbit splittings at the band edges", "method": {"name": "r²SCAN with spin–orbit coupling", "program": "dft", "known_error": "In our tests on 11 semiconductors with no atom heavier than tellurium, r²SCAN's split-off energies were typically 5% under the measured ones (in Carrier and Wei, arXiv:cond-mat/0403409), while its gaps are usually too narrow, and its spin splittings have had only one test against measurement (Sakano et al., arXiv:1205.3005)."}, "notes": ["The bands, and so the gap, were made self-consistent with spin–orbit coupling, with no atom moved.", "The crystal has an inversion, which with time reversal keeps every level twofold, so no band's spins are split.", "Coordinates of k are in the reciprocal axes of the conventional cell."], "caution": "The crystal's structure or ground state is in some doubt; see the notes after the results.", "values": {"r²SCAN_gap_without_the_coupling_eV": 0.31, "r²SCAN_gap_with_the_coupling_eV": 0.31, "valence_top_at": "zone-boundary point k = (0, 0, 0.5)", "conduction_bottom_at": "Γ", "valence_spin_splitting_meV": 0, "valence_spin_splitting_coefficient_α_eV_Å": 0, "conduction_spin_splitting_meV": 0, "conduction_spin_splitting_coefficient_α_eV_Å": 0}, "structure": {"origin_choice": 2, "cell": {"a": 4.303, "b": 8.47, "c": 8.092}, "sites": [["Ba", "4e", 0.25, 0.0188, 0.2283], ["Zn", "2a", 0.25, 0.25, 0.5916], ["As", "2a", 0.25, 0.25, 0.8921], ["P", "2b", 0.25, 0.75, 0.5544]], "relaxed_in": "r²SCAN+rVV10", "starting_structure": "a calculated one from the Alexandria database"}, "ground_state": {"method": "r²SCAN+rVV10", "program": "dft", "energy_above_hull_meV_per_atom": 33, "magnetic_order": "none"}, "notes_on_the_results": {"notes": ["Without the coupling, neither edge is a threefold level that lies clear of the other bands, so no split-off energy is given.", "The remaining notes are on the crystal's structure and ground state.", "In r²SCAN+rVV10, a gap as narrow as this crystal's is often half the real one, or less."]}, "run_times": {"this_property": ["r²SCAN single point, 2 runs (10 atoms): 10 s (32 k-points) and 16 s (144 k-points) on 4 vCPUs (AMD EPYC).", "r²SCAN single point with band energies (10 atoms, 72 k-points, bands at 111 k-points): 16 s on 16 vCPUs (AMD EPYC).", "r²SCAN single point with band energies (10 atoms, 72 k-points, bands at 26 k-points): 16 s on 4 vCPUs (AMD EPYC).", "r²SCAN+SOC single point with band energies (10 atoms, 60 k-points, with a search for the band edges over many further k-points): 21 s on 16 vCPUs (AMD EPYC).", "Together these used 13 vCPU-minutes."]}}